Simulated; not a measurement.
{"series": "The Al–Lu system: Hall coefficients", "what_changes": "the structure, and the share of Lu where the formulas differ", "about": "These values are gathered from the members' own records, and the series may have further members that aren't given here. A pair of members is compared in the methods that have both. The methods disagree on it if two put it in opposite orders, each by more than any stated margin, and it's otherwise too close to tell if one is within that margin. Signs are counted likewise. A percentage is null where the mean size is within the margin. Agreement between methods doesn't show that they're right.", "quantities": [{"quantity": "the mean weak-field Hall coefficient at 295 K, for equal mean free paths, in 1e-10 m³/C", "methods_and_checks": ["Plane-wave PAW DFT, on perfect crystals at zero pressure, some of which may really be disordered, or stable only at another pressure or temperature. The main method is r²SCAN. Every method takes the main one's 0 K lattice. The transport is semiclassical, and the scattering isn't calculated: all states are assumed to have equal paths. The mean is a third of the Hall tensor's trace, and is negative for electrons. Our Hall coefficients missed their lab check, which was fixed beforehand for equal paths. In 15 nonmagnetic compounds at room temperature, two of them silicides and none an aluminide, the main method's differed from the measured ones by a median 59%, with one sign wrong, and 5 of 14 elements' signs were wrong too. For equal times the compounds' differed by 57%, with no sign wrong. With the phonons' own scattering they differed by 39%, with no sign wrong, in the 14 that gave a value. Most of the measurements are of films or were read off figures, and three doubtful ones were left out. Other studies of three of our worst misses, which we looked for only afterwards, differ from those used by up to tenfold and lie nearer to ours, so these figures may overstate our errors up to twofold."], "members": [{"member": "Al3Lu (Pm-3m)", "r²SCAN": -0.884, "PBEsol": -1.38, "LAK": -0.579, "HSE06": -1.19, "r²SCAN with spin–orbit coupling": -0.68}, {"member": "Al2Lu (Fd-3m)", "note": "In HSE06 the program warned of a possible lower state, with a gap or unpaired spins, though true metals can get that warning too. None was searched for.", "r²SCAN": 2.93, "PBEsol": 2.59, "LAK": 3.09, "HSE06": 3.02, "r²SCAN with spin–orbit coupling": 2.92}, {"member": "LuAl (Pbcm)", "note": "In HSE06 the program warned of a possible lower state, with a gap or unpaired spins, though true metals can get that warning too. None was searched for. The mean Hall coefficient's sign depends on the scattering: r²SCAN's for equal paths is the opposite of that for equal times, and so may be wrong. In r²SCAN its bands' parts of the mean Hall coefficient for equal paths nearly cancel, so unequal scattering could change even its sign. In PBEsol, LAK, HSE06 and r²SCAN with spin–orbit coupling the Hall tensor's terms change sharply with energy, which our row of energies may not resolve, so at 295 K it may be 10% off or more.", "r²SCAN": -0.819, "PBEsol": -0.499, "LAK": -0.905, "HSE06": 0.007, "r²SCAN with spin–orbit coupling": -0.809}], "agreement": {"margin": 0.05, "all methods": {"on_each_member's_sign": {"agree": 2, "disagree": 0, "too_close_to_tell": 1}, "on_each_pair's_order": {"agree": 2, "disagree": 1}}, "PBEsol against r²SCAN": {"on_each_member's_sign": {"agree": 3, "disagree": 0}, "on_each_pair's_order": {"agree": 3, "disagree": 0}, "mean_difference": -0.172, "mean_absolute_difference_as_percent_of_the_mean_size": 25.0, "mean_absolute_difference_in_changes_between_members_as_percent_of_their_mean_size": 21.4}, "LAK against r²SCAN": {"on_each_member's_sign": {"agree": 3, "disagree": 0}, "on_each_pair's_order": {"agree": 2, "disagree": 1}, "mean_difference": 0.126, "mean_absolute_difference_as_percent_of_the_mean_size": 11.9, "mean_absolute_difference_in_changes_between_members_as_percent_of_their_mean_size": 10.3}, "HSE06 against r²SCAN": {"on_each_member's_sign": {"agree": 2, "disagree": 0, "too_close_to_tell": 1}, "on_each_pair's_order": {"agree": 3, "disagree": 0}, "mean_difference": 0.203, "mean_absolute_difference_as_percent_of_the_mean_size": 26.4, "mean_absolute_difference_in_changes_between_members_as_percent_of_their_mean_size": 29.7}, "r²SCAN with spin–orbit coupling against r²SCAN": {"on_each_member's_sign": {"agree": 3, "disagree": 0}, "on_each_pair's_order": {"agree": 2, "disagree": 1}, "mean_difference": 0.068, "mean_absolute_difference_as_percent_of_the_mean_size": 4.8, "mean_absolute_difference_in_changes_between_members_as_percent_of_their_mean_size": 5.6}}}, {"quantity": "the mean weak-field Hall coefficient at 295 K, for equal relaxation times, in 1e-10 m³/C", "methods_and_checks": ["Plane-wave PAW DFT, on perfect crystals at zero pressure, some of which may really be disordered, or stable only at another pressure or temperature. The main method is r²SCAN. Every method takes the main one's 0 K lattice. The transport is semiclassical, and the scattering isn't calculated: all states are assumed to have equal times. The mean is a third of the Hall tensor's trace, and is negative for electrons. Our Hall coefficients missed their lab check, which was fixed beforehand for equal paths. In 15 nonmagnetic compounds at room temperature, two of them silicides and none an aluminide, the main method's differed from the measured ones by a median 59%, with one sign wrong, and 5 of 14 elements' signs were wrong too. For equal times the compounds' differed by 57%, with no sign wrong. With the phonons' own scattering they differed by 39%, with no sign wrong, in the 14 that gave a value. Most of the measurements are of films or were read off figures, and three doubtful ones were left out. Other studies of three of our worst misses, which we looked for only afterwards, differ from those used by up to tenfold and lie nearer to ours, so these figures may overstate our errors up to twofold."], "members": [{"member": "Al3Lu (Pm-3m)", "r²SCAN": -2.56, "PBEsol": -2.67, "LAK": -2.57, "HSE06": -2.56, "r²SCAN with spin–orbit coupling": -2.61}, {"member": "Al2Lu (Fd-3m)", "note": "In HSE06 the program warned of a possible lower state, with a gap or unpaired spins, though true metals can get that warning too. None was searched for.", "r²SCAN": 3.85, "PBEsol": 3.53, "LAK": 3.75, "HSE06": 3.75, "r²SCAN with spin–orbit coupling": 4.15}, {"member": "LuAl (Pbcm)", "note": "In HSE06 the program warned of a possible lower state, with a gap or unpaired spins, though true metals can get that warning too. None was searched for. The mean Hall coefficient's sign depends on the scattering: r²SCAN's for equal paths is the opposite of that for equal times, and so may be wrong. In r²SCAN its bands' parts of the mean Hall coefficient for equal paths nearly cancel, so unequal scattering could change even its sign. In PBEsol, LAK, HSE06 and r²SCAN with spin–orbit coupling the Hall tensor's terms change sharply with energy, which our row of energies may not resolve, so at 295 K it may be 10% off or more.", "r²SCAN": 0.586, "PBEsol": -0.138, "LAK": 1.23, "HSE06": 0.903, "r²SCAN with spin–orbit coupling": 1.5}], "agreement": {"margin": 0.05, "all methods": {"on_each_member's_sign": {"agree": 2, "disagree": 1}, "on_each_pair's_order": {"agree": 3, "disagree": 0}}, "PBEsol against r²SCAN": {"on_each_member's_sign": {"agree": 2, "disagree": 1}, "on_each_pair's_order": {"agree": 3, "disagree": 0}, "mean_difference": -0.385, "mean_absolute_difference_as_percent_of_the_mean_size": 16.5, "mean_absolute_difference_in_changes_between_members_as_percent_of_their_mean_size": 9.6}, "LAK against r²SCAN": {"on_each_member's_sign": {"agree": 3, "disagree": 0}, "on_each_pair's_order": {"agree": 3, "disagree": 0}, "mean_difference": 0.178, "mean_absolute_difference_as_percent_of_the_mean_size": 10.8, "mean_absolute_difference_in_changes_between_members_as_percent_of_their_mean_size": 11.6}, "HSE06 against r²SCAN": {"on_each_member's_sign": {"agree": 3, "disagree": 0}, "on_each_pair's_order": {"agree": 3, "disagree": 0}, "mean_difference": 0.0723, "mean_absolute_difference_as_percent_of_the_mean_size": 6.0, "mean_absolute_difference_in_changes_between_members_as_percent_of_their_mean_size": 6.5}, "r²SCAN with spin–orbit coupling against r²SCAN": {"on_each_member's_sign": {"agree": 3, "disagree": 0}, "on_each_pair's_order": {"agree": 3, "disagree": 0}, "mean_difference": 0.388, "mean_absolute_difference_as_percent_of_the_mean_size": 18.1, "mean_absolute_difference_in_changes_between_members_as_percent_of_their_mean_size": 15.0}}}, {"quantity": "the transverse magnetoresistance at 295 K, in 10 T and for a path of 10 nm, in %", "methods_and_checks": ["Plane-wave PAW DFT, on perfect crystals at zero pressure, some of which may really be disordered, or stable only at another pressure or temperature. The main method is r²SCAN. Every method takes the main one's 0 K lattice. The transport is semiclassical, and the scattering isn't calculated: all states are assumed to have equal paths. It's a mean over three axes at right angles, and has no lab check."], "members": [{"member": "Al3Lu (Pm-3m)", "r²SCAN": 0.74, "PBEsol": 1.3, "LAK": 0.58, "HSE06": 0.82, "r²SCAN with spin–orbit coupling": 0.71}, {"member": "Al2Lu (Fd-3m)", "note": "In HSE06 the program warned of a possible lower state, with a gap or unpaired spins, though true metals can get that warning too. None was searched for.", "r²SCAN": 1.4, "PBEsol": 1.4, "LAK": 1.5, "HSE06": 1.4, "r²SCAN with spin–orbit coupling": 1.4}, {"member": "LuAl (Pbcm)", "note": "In HSE06 the program warned of a possible lower state, with a gap or unpaired spins, though true metals can get that warning too. None was searched for.", "r²SCAN": 4.5, "PBEsol": 4.8, "LAK": 4.2, "HSE06": 4.0, "r²SCAN with spin–orbit coupling": 4.7}], "agreement": {"margin": 0.01, "all methods": {"on_each_member's_sign": {"agree": 3, "disagree": 0}, "on_each_pair's_order": {"agree": 3, "disagree": 0}}, "PBEsol against r²SCAN": {"on_each_member's_sign": {"agree": 3, "disagree": 0}, "on_each_pair's_order": {"agree": 3, "disagree": 0}, "mean_difference": 0.287, "mean_absolute_difference_as_percent_of_the_mean_size": 13.0, "mean_absolute_difference_in_changes_between_members_as_percent_of_their_mean_size": 14.9}, "LAK against r²SCAN": {"on_each_member's_sign": {"agree": 3, "disagree": 0}, "on_each_pair's_order": {"agree": 3, "disagree": 0}, "mean_difference": -0.12, "mean_absolute_difference_as_percent_of_the_mean_size": 8.4, "mean_absolute_difference_in_changes_between_members_as_percent_of_their_mean_size": 10.6}, "HSE06 against r²SCAN": {"on_each_member's_sign": {"agree": 3, "disagree": 0}, "on_each_pair's_order": {"agree": 3, "disagree": 0}, "mean_difference": -0.14, "mean_absolute_difference_as_percent_of_the_mean_size": 8.7, "mean_absolute_difference_in_changes_between_members_as_percent_of_their_mean_size": 15.4}, "r²SCAN with spin–orbit coupling against r²SCAN": {"on_each_member's_sign": {"agree": 3, "disagree": 0}, "on_each_pair's_order": {"agree": 3, "disagree": 0}, "mean_difference": 0.0567, "mean_absolute_difference_as_percent_of_the_mean_size": 3.5, "mean_absolute_difference_in_changes_between_members_as_percent_of_their_mean_size": 6.1}}}]}